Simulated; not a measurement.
{"formula": "C15H17NO3", "space_group": "P2_1", "property": "electric field gradients and quadrupole couplings", "method": {"name": "r²SCAN+rVV10", "program": "dft", "known_error": "In our tests on 74 crystals, 83 quadrupole couplings of various elements lay typically 10% from the measured ones, and within 25% four times in five, though small ones can be far off."}, "notes": ["The gradients are for atoms at rest. Vzz is the tensor's principal value of largest size. A coupling is the size of eQVzz/h, for the isotope's tabulated quadrupole moment Q (Stone, IAEA, INDC(NDS)-0833, 2021). A site's number counts its element's sites in the structure's order.", "Our tests had no ²H, and no ¹⁴N in a molecule. Where water or a CH₃, NH₃ or NH₄ group turns, a measured coupling is an average, and can be far smaller.", "The remaining notes are on the crystal's structure and ground state.", "In a crystal of molecules, the gap in r²SCAN+rVV10 was typically 35 to 45% narrower than by G₀W₀ in our tests."], "caution": "Some of these results are doubtful; see the notes after them.", "structure": {"cell": {"a": 5.496, "b": 8.106, "c": 13.678, "beta": 93.16}, "sites": [["C", "2a", -0.0078, 0, 0.1813], ["C", "2a", 0.0424, 0.0655, 0.7929], ["C", "2a", 0.0141, 0.8421, 0.2396], ["C", "2a", 0.0251, 0.2262, 0.3962], ["C", "2a", 0.0652, 0.2293, 0.4973], ["C", "2a", 0.0817, 0.9828, 0.0767], ["C", "2a", 0.1389, 0.1491, 0.2275], ["C", "2a", 0.1895, 0.1486, 0.337], ["C", "2a", 0.204, 0.6003, 0.2605], ["C", "2a", 0.2706, 0.1534, 0.5412], ["C", "2a", 0.3528, 0.1591, 0.1641], ["C", "2a", 0.3521, 0.0268, 0.0876], ["C", "2a", 0.3939, 0.0713, 0.3815], ["C", "2a", 0.4336, 0.0733, 0.4828], ["C", "2a", 0.4827, 0.1191, 0.01], ["H", "2a", 0.0238, 0.0146, 0.8663], ["H", "2a", -0.0128, 0.0739, 0.0297], ["H", "2a", 0.0294, 0.3648, 0.6839], ["H", "2a", 0.0651, 0.7928, 0.4593], ["H", "2a", 0.0268, 0.2575, 0.2095], ["H", "2a", 0.0471, 0.8601, 0.0464], ["H", "2a", 0.1367, 0.7848, 0.6372], ["H", "2a", 0.1583, -0.0167, 0.7527], ["H", "2a", 0.2011, 0.5305, 0.8206], ["H", "2a", 0.1932, 0.5858, 0.3399], ["H", "2a", 0.3054, 0.1581, 0.6201], ["H", "2a", 0.3534, 0.5267, 0.2346], ["H", "2a", 0.357, 0.1841, 0.9582], ["H", "2a", 0.3903, 0.5456, 0.0301], ["H", "2a", 0.4069, 0.5118, 0.4842], ["H", "2a", 0.4555, 0.9199, 0.1163], ["H", "2a", 0.522, 0.0083, 0.3368], ["O", "2a", 0.1549, 0.2245, 0.8017], ["O", "2a", 0.2453, 0.7692, 0.2368], ["O", "2a", 0.3738, 0.7436, 0.9336], ["N", "2a", 0.4996, 0.2781, 0.1523]], "relaxed_in": "r²SCAN+rVV10", "starting_structure": "a measured one from the Crystallography Open Database"}, "values": {"sites": {"C1": {"Vzz_1e21_V_per_m2": -1.02, "asymmetry": 0.94}, "C2": {"Vzz_1e21_V_per_m2": 3.98, "asymmetry": 0.14}, "C3": {"Vzz_1e21_V_per_m2": 3.64, "asymmetry": 0.96}, "C4": {"Vzz_1e21_V_per_m2": 2.75, "asymmetry": 0.22}, "C5": {"Vzz_1e21_V_per_m2": 3.02, "asymmetry": 0.13}, "C6": {"Vzz_1e21_V_per_m2": -0.98, "asymmetry": 0.85}, "C7": {"Vzz_1e21_V_per_m2": -0.86, "asymmetry": 0.93}, "C8": {"Vzz_1e21_V_per_m2": 2.55, "asymmetry": 0.59}, "C9": {"Vzz_1e21_V_per_m2": 4.08, "asymmetry": 0.28}, "C10": {"Vzz_1e21_V_per_m2": 2.88, "asymmetry": 0.14}, "C11": {"Vzz_1e21_V_per_m2": 2.89, "asymmetry": 0.1}, "C12": {"Vzz_1e21_V_per_m2": -0.76, "asymmetry": 0.82}, "C13": {"Vzz_1e21_V_per_m2": 2.8, "asymmetry": 0.16}, "C14": {"Vzz_1e21_V_per_m2": 3.08, "asymmetry": 0.09}, "C15": {"Vzz_1e21_V_per_m2": 4.32, "asymmetry": 0.21}, "H1": {"Vzz_1e21_V_per_m2": 2.66, "asymmetry": 0.07, "isotope": "2H", "quadrupole_coupling_size_MHz": 0.184, "highest_NQR_line_MHz": 0.141}, "H2": {"Vzz_1e21_V_per_m2": 2.75, "asymmetry": 0.02, "isotope": "2H", "quadrupole_coupling_size_MHz": 0.19, "highest_NQR_line_MHz": 0.144}, "H3": {"Vzz_1e21_V_per_m2": 2.51, "asymmetry": 0.02, "isotope": "2H", "quadrupole_coupling_size_MHz": 0.173, "highest_NQR_line_MHz": 0.131}, "H4": {"Vzz_1e21_V_per_m2": 2.86, "asymmetry": 0.06, "isotope": "2H", "quadrupole_coupling_size_MHz": 0.198, "highest_NQR_line_MHz": 0.151}, "H5": {"Vzz_1e21_V_per_m2": 2.69, "asymmetry": 0.02, "isotope": "2H", "quadrupole_coupling_size_MHz": 0.186, "highest_NQR_line_MHz": 0.14}, "H6": {"Vzz_1e21_V_per_m2": 2.81, "asymmetry": 0.01, "isotope": "2H", "quadrupole_coupling_size_MHz": 0.194, "highest_NQR_line_MHz": 0.146}, "H7": {"Vzz_1e21_V_per_m2": 2.86, "asymmetry": 0.07, "isotope": "2H", "quadrupole_coupling_size_MHz": 0.197, "highest_NQR_line_MHz": 0.151}, "H8": {"Vzz_1e21_V_per_m2": 2.71, "asymmetry": 0.08, "isotope": "2H", "quadrupole_coupling_size_MHz": 0.187, "highest_NQR_line_MHz": 0.144}, "H9": {"Vzz_1e21_V_per_m2": 2.77, "asymmetry": 0.01, "isotope": "2H", "quadrupole_coupling_size_MHz": 0.192, "highest_NQR_line_MHz": 0.144}, "H10": {"Vzz_1e21_V_per_m2": 2.63, "asymmetry": 0.06, "isotope": "2H", "quadrupole_coupling_size_MHz": 0.182, "highest_NQR_line_MHz": 0.139}, "H11": {"Vzz_1e21_V_per_m2": 2.84, "asymmetry": 0.07, "isotope": "2H", "quadrupole_coupling_size_MHz": 0.196, "highest_NQR_line_MHz": 0.15}, "H12": {"Vzz_1e21_V_per_m2": 2.65, "asymmetry": 0.06, "isotope": "2H", "quadrupole_coupling_size_MHz": 0.183, "highest_NQR_line_MHz": 0.14}, "H13": {"Vzz_1e21_V_per_m2": 2.56, "asymmetry": 0.07, "isotope": "2H", "quadrupole_coupling_size_MHz": 0.177, "highest_NQR_line_MHz": 0.136}, "H14": {"Vzz_1e21_V_per_m2": 2.78, "asymmetry": 0.05, "isotope": "2H", "quadrupole_coupling_size_MHz": 0.192, "highest_NQR_line_MHz": 0.146}, "H15": {"Vzz_1e21_V_per_m2": 2.87, "asymmetry": 0.06, "isotope": "2H", "quadrupole_coupling_size_MHz": 0.198, "highest_NQR_line_MHz": 0.152}, "H16": {"Vzz_1e21_V_per_m2": 2.62, "asymmetry": 0.01, "isotope": "2H", "quadrupole_coupling_size_MHz": 0.181, "highest_NQR_line_MHz": 0.136}, "H17": {"Vzz_1e21_V_per_m2": 2.87, "asymmetry": 0.08, "isotope": "2H", "quadrupole_coupling_size_MHz": 0.198, "highest_NQR_line_MHz": 0.153}, "O1": {"Vzz_1e21_V_per_m2": -19.1, "asymmetry": 0.91, "isotope": "17O", "quadrupole_coupling_size_MHz": 11.9, "highest_NQR_line_MHz": 3.18}, "O2": {"Vzz_1e21_V_per_m2": -18.4, "asymmetry": 0.87, "isotope": "17O", "quadrupole_coupling_size_MHz": 11.4, "highest_NQR_line_MHz": 3.08}, "O3": {"Vzz_1e21_V_per_m2": 22.2, "asymmetry": 0.95, "isotope": "17O", "quadrupole_coupling_size_MHz": 13.7, "highest_NQR_line_MHz": 3.66}, "N": {"Vzz_1e21_V_per_m2": -11.1, "asymmetry": 0.78, "Vzz_axis": "at 28° to its shortest bond (to C)", "isotope": "14N", "quadrupole_coupling_size_MHz": 5.49, "highest_NQR_line_MHz": 5.18}}}, "ground_state": {"method": "r²SCAN+rVV10", "program": "dft", "energy_above_hull_meV_per_atom": 255, "magnetic_order": "none"}, "notes_on_the_results": {"notes": ["By Löwdin's projections, N's p orbital along the axis of Vzz holds 1.53 electrons, and the two across it 1.05 each on average. These counts move charge from anions to cations, so they compare only between sites with like neighbours, and to about 0.03 electron. In our tests such counts followed large changes of a gradient, but not always those of about 10%.", "Where the asymmetry is near 1, Vzz's sign and axis say little.", "The remaining notes are on the crystal's structure and ground state.", "Its volume ends 8% smaller than in the measured structure from which it began. The calculation leaves out thermal and zero-point expansion."]}, "run_times": {"this_property": ["r²SCAN+rVV10 single point with electric field gradients (72 atoms, 60 k-points): 61 s on 16 vCPUs (Intel Xeon).", "r²SCAN+rVV10 single point (72 atoms, 60 k-points): 60 s on 16 vCPUs (Intel Xeon).", "Together these used 32 vCPU-minutes."]}}